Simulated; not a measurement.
{"formula": "Ni3Fe(PO4)4", "space_group": "Pm", "property": "orbital make-up of the electronic states", "method": {"name": "r²SCAN+U (U = 2.4 eV on Ni and 2.5 eV on Fe), with Löwdin's projections of the states", "program": "our DFT code", "known_error": "In our tests on eleven compounds of Cr to Ni, VASP's U, which acts on other orbitals than our DFT code's, gave the d states 1 to 9 points more of the valence edge, in one made the lowest empty state another band's, and moved the d states' centre up by up to 0.4 eV and the anion's p down by up to 0.6 in the five where those were compared, while another choice of orbitals often changes a share by 10 to 60% of itself."}, "notes": ["Our DFT code projects the states on free atoms' orbitals, made orthogonal by Löwdin's method, and our own script averages over energy, so counts and shares are approximate.", "A shell's centre is the mean energy of the middle 80% of its filled states, over all its element's atoms, and its marks are the means around their 10% and 90% points. Its count includes its share of the bonds, so a formally empty shell has one too.", "What a shell has below the lowest energy that is counted, as in the 2s bands of N, O and F, is left out, so its count can be short.", "Energies are from the Fermi level, and states are counted down to −12 eV. A shell may have gaps between its marks, so its centre is a mean and needn't be a level. Weight in a distant band can pull a mark far out, and the centre too.", "The U lowers the filled states of the shell that it acts on and raises the empty ones, so these figures depend on its size.", "Densities of states are of both spins, and are converged to about 5%, except beside narrow peaks and in dips. Those at the Fermi level are averaged over about 0.1 eV, so beside a steep edge they take in its tail.", "The rest of the states lies in shells that aren't named, such as most elements' outer s, or in no orbital, as between the atoms. Most metals' empty p shells aren't projected on, so their neighbours' counts and shares take in part of that weight.", "The remaining notes are on the crystal's structure and ground state.", "r²SCAN+U can choose the wrong magnetic order, or give one to a crystal that really has none."], "caution": "The crystal's structure or ground state is in some doubt; see the notes after the results.", "structure": {"cell": {"a": 4.713, "b": 5.69, "c": 9.635, "beta": 90.23}, "sites": [["Ni", "1a", 0, 0, 0], ["Ni", "1a", 0.3647, 0, 0.5021], ["Ni", "1b", 0.5002, 0.5, 0.9514], ["Fe", "1b", 0.8721, 0.5, 0.4532], ["P", "1a", 0.5431, 0, 0.8188], ["P", "1a", 0.8235, 0, 0.3171], ["P", "1b", 0.0476, 0.5, 0.1311], ["P", "1b", 0.32, 0.5, 0.6406], ["O", "1a", 0.1439, 0, 0.3383], ["O", "1a", 0.2224, 0, 0.8379], ["O", "1a", 0.5988, 0, 0.6632], ["O", "1a", 0.767, 0, 0.1613], ["O", "1b", 0.1021, 0.5, 0.2866], ["O", "1b", 0.2564, 0.5, 0.7949], ["O", "1b", 0.635, 0.5, 0.6147], ["O", "1b", 0.7267, 0.5, 0.1121], ["O", "2c", 0.165, 0.2921, 0.5647], ["O", "2c", 0.2012, 0.2897, 0.0592], ["O", "2c", 0.6735, 0.2102, 0.3903], ["O", "2c", 0.6983, 0.2095, 0.8915]], "relaxed_in": "r²SCAN+U (U = 2.4 eV on Ni and 2.5 eV on Fe)", "starting_structure": "a calculated one from the Alexandria database"}, "values": {"filled_shells": {"Ni 3d": {"electrons_per_atom": 8.0, "centre_eV": -3.27, "lower_mark_eV": -5.7, "upper_mark_eV": -1.2}, "Fe 3d": {"electrons_per_atom": 5.6, "centre_eV": -5.97, "lower_mark_eV": -7.8, "upper_mark_eV": -2.1}, "P 3p": {"electrons_per_atom": 1.0, "centre_eV": -5.33, "lower_mark_eV": -6.9, "upper_mark_eV": -2.4}, "O 2p": {"electrons_per_atom": 5.0, "centre_eV": -3.26, "lower_mark_eV": -6.9, "upper_mark_eV": -0.7}}, "states_at_the_fermi_level_per_eV_per_atom": 0.12, "mean_states_per_eV_per_atom_in_ranges_from_the_fermi_level": {"−1.5 to 0 eV": 0.68, "−0.3 to 0 eV": 0.32, "0 to 0.3 eV": 0.13, "0 to 1.5 eV": 0.083}, "shares_at_the_fermi_level_percent": {"O 2p": 76, "Ni 3d": 17, "Fe 3d": 4, "the rest": 3}, "states_at_the_fermi_level_per_eV_per_atom_of_its_element": {"Ni 3d": 0.17, "Fe 3d": 0.11, "P 3p": 0.004, "O 2p": 0.14}}, "ground_state": {"method": "r²SCAN+U", "program": "our DFT code", "energy_above_hull_meV_per_atom": 117, "magnetic_order": "ferromagnetic"}, "notes_on_the_results": {"notes": ["Within 1.5 eV of the Fermi level the density of states, per eV and atom and averaged over about 0.1 eV, is highest (0.94) at −1.10 eV. Within 1.5 eV of the Fermi level it is lowest (0.000) at the upper end of that range.", "The remaining notes are on the crystal's structure and ground state.", "The electrons with a U may settle in several states, and this is the lowest that a search found in this cell.", "The ground state's Fermi level lies about 0.7 eV below a gap of about 1.7 eV, with 3 holes between them for every 24 atoms.", "The crystal comes out as a metal with its U, which suits insulators: a U favours moments, and an order of charges or orbitals that would open a gap can be missed."]}, "run_times": {"this_property": ["Our DFT code, r²SCAN+U single point with density of states (24 atoms, 192 k-points, 1,176-point k-mesh for the density of states, spin-polarised): 6.3 min on 16 vCPUs (AMD EPYC)."]}}